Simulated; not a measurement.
{"formula": "BaPdCu", "space_group": "P-6m2", "property": "optical response and colour of a metal", "method": {"name": "r²SCAN", "program": "dft", "known_error": "In our tests on 21 metals, its reflectance near 633 nm missed the measured one by 4 percentage points in the median, but by 19 to 28 in copper, TiN and AuAl₂, and in an earlier test by 38 in VN."}, "notes": ["The spectrum is that of independent particles, without local fields or spin–orbit coupling. The free electrons' damping isn't calculated, but taken as 0.1 eV. The transitions between bands are smeared by 0.1 eV, and their lifetimes, which would smooth peaks and dips, are left out.", "A reflectance is a flat surface's at normal incidence, and the colour is that of its mirror reflection in daylight. They and ε are means over polarisations. The film is free-standing and has that mean ε, and the sunlight is AM1.5G. The sphere is far smaller than the wavelength, and a value for a range is a mean over photon energy. The dip is the lowest clear local minimum from 390 to 750 nm, and its place is only rough.", "r²SCAN puts the filled d bands of Cu too high, so any transitions from them begin too low, in a true metal by some tenths of an eV.", "The lowest plasmon is taken as the first energy at which ε₁ rises through zero with an ε₂ under 2, or under 5 if that zero is sharp. The strongest peak of energy loss can lie far higher."], "values": {"unscreened_plasma_energy_of_free_electrons_eV": 4.13, "least_unscreened_plasma_energy_over_polarisations_eV": 2.91, "polarisation_of_plasmon_and_onset": "across c", "lowest_plasmon_eV": 6.55, "interband_onset_eV": 0.39, "reflectance_percent": {"450 nm": 46, "550 nm": 44, "633 nm": 41, "650 nm": 41}, "permittivity_at_633_nm": {"ε1": 4.5, "ε2": 12}, "dip_in_reflectance": {"wavelength_nm": 400, "reflectance_percent": 41}, "interband_ε2": {"0.5 eV": 2.5, "0.75 eV": 8.4, "1 eV": 12, "1.25 eV": 13, "1.5 eV": 11, "2 eV": 12, "3 eV": 9.6, "5 eV": 3.8}, "colour_CIELAB": {"L*": 72, "a*": -2, "b*": -3, "C*": 3}, "sunlight_absorbed_by_an_opaque_piece_percent": 54, "daylight_through_a_10_nm_film_percent": 33, "width_of_hyperbolic_range_eV": 0.0, "absorption_of_a_small_sphere_in_water_um2_per_um3": {"400 to 700 nm": 18, "700 to 1350 nm": 7.9}, "mean_interband_ε2_from_800_to_2500_nm": 10}, "structure": {"cell": {"a": 4.398, "c": 4.489}, "sites": [["Ba", "1a", 0, 0, 0], ["Pd", "1d", "1/3", "2/3", 0.5], ["Cu", "1f", "2/3", "1/3", 0.5]], "relaxed_in": "r²SCAN", "starting_structure": "a calculated one from the Alexandria database"}, "ground_state": {"method": "r²SCAN", "program": "dft", "energy_above_hull_meV_per_atom": 65, "magnetic_order": "none"}, "notes_on_the_results": {"notes": ["The free electrons' plasma energy is 4.13 eV (4.6 across c and 2.9 along c). The plasmon is given for light polarised across c, where the crystal conducts best. That polarisation's ε₁ first rises through zero at 1.62 eV, but with an ε₂ of 13 that is too damped to count as a plasmon. The lowest zero that is sharp, or has little loss, is the plasmon at 6.55 eV. By axis, the lowest plasmons are: 6.55 eV (a zero at 1.62 eV is too damped) across c and 7.23 eV (a zero at 0.69 eV is too damped) along c.", "Up to 8 eV, the mean ε₂ of the transitions between bands has local peaks of 14 at 1.2 eV and 13 at 2.4 eV. For light polarised across c, the ε₂ of the transitions between bands first reaches 1 at 0.39 eV. A clear window, in which it stays under 1 just above the plasmon, is looked for only where the plasmon lies under 5 eV.", "At 633 nm, depending on the polarisation, it reflects 43% across c and 37% along c, a contrast of 6 points.", "The absorption of a small sphere of it in water has no strong, clear peak between 0.5 and 5 eV, but rises to 146 μm² per μm³ by 5 eV. The sphere's plasmon needs ε₁ near −3.5 and a small ε₂.", "From 2.42 eV to 4.46 eV, ε₁ is negative for one polarisation and positive for another, and that is the widest of several such stretches. But to count as hyperbolic it has to be larger in size than ε₂ in both, and no such range is 0.05 eV wide. Within that stretch it comes nearest at 3.96 eV, where ε is −4.2 + 7.4i across c and 2.3 + 8.3i along c."]}, "run_times": {"this_property": ["r²SCAN single point with independent-particle optics (3 atoms, 10×10×10 k-mesh, 56 bands, k·p interpolation between the k-points): 31 s on 4 vCPUs (AMD EPYC)."]}}